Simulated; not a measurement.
{"formula": "MnFeGa", "space_group": "Pnma", "property": "plasma frequency and Fermi velocity", "method": {"name": "r²SCAN", "program": "The DFT code and BoltzTraP2 26.3.1", "known_error": "In our tests on 28 metals, its plasma frequencies missed the measured ones by 13% in the median and were mostly too high, most of all in the magnets Fe and FeSn, at 1.7 and 2.6 times the measured."}, "notes": ["BoltzTraP2 interpolated the bands from 1488 irreducible k-points. The sums over the Fermi surface are at 300 K, without spin–orbit coupling. The plasma frequency is Drude's, unscreened. All electrons are taken to have one mean free path λ, which isn't calculated. Correlations that make electrons heavier are left out.", "These are the figures of the magnetic order that is given, and can change much with that order.", "The remaining notes are on the crystal's structure and ground state.", "r²SCAN puts the magnetic metals Cr, Fe and Co too low in energy beside many of their compounds, so one that has been made can seem unstable, most of all where that element is among its competing phases.", "r²SCAN can give a metal moments that are too large, or that the real one lacks, and can choose the wrong order.", "r²SCAN's large moments on Mn made several metals' volumes over 5% too large in our tests."], "values": {"plasma_frequency_eV": 4.15, "rms_fermi_velocity_1e5_m_per_s": 4.66, "resistivity_times_mean_free_path_1e-16_ohm_m2": 16.7, "lowest_plasma_frequency_eV": 3.56, "highest_plasma_frequency_eV": 5.06, "resistivity_times_mean_free_path_along_best_axis_1e-16_ohm_m2": 11.9, "resistivity_times_mean_free_path_along_worst_axis_1e-16_ohm_m2": 21.0, "spin_polarisation_of_current_percent": 74}, "structure": {"cell": {"a": 4.999, "b": 4.115, "c": 7.698}, "sites": [["Mn", "4c", 0.1133, 0.25, 0.1782], ["Fe", "4c", 0.1366, 0.25, 0.52], ["Ga", "4c", 0.1817, 0.25, 0.8499]], "relaxed_in": "r²SCAN", "starting_structure": "a calculated one from the Open Quantum Materials Database"}, "ground_state": {"method": "r²SCAN", "program": "dft", "energy_above_hull_meV_per_atom": 13, "magnetic_order": "ferromagnetic"}, "notes_on_the_results": {"notes": ["The plasma frequency is 5.06 eV along b, 3.67 along c and 3.56 along a, with a root mean square of 4.15.", "The resistivity times λ is 11.9 × 10⁻¹⁶ Ω m² along b, 20.9 along a and 21.0 along c, with a harmonic mean of 16.7.", "The mean plasma frequency is 3.87 eV for the majority spin and 1.49 eV for the minority spin, which add in squares. In these sums the two spins have 0.14 and 0.26 states per eV and atom, with root-mean-square velocities of 7.26 and 2.09 × 10⁵ m/s. With one relaxation time, the current's spin polarisation is 74%, in favour of the majority spin."]}, "run_times": {"this_property": ["r²SCAN single point with band energies, 11 runs (12 atoms, 560 k-points, spin-polarised): from 23 s (bands at 92 k-points) to 44 s (bands at 320 k-points) on 16 vCPUs (AMD EPYC), summing to 6.1 min.", "BoltzTraP2, band interpolation and Boltzmann transport, 4 runs (12 atoms, 14 bands): from 10 s (92 irreducible k-points) to 16 s (1,488 irreducible k-points) on 4 vCPUs (AMD EPYC), summing to 48 s.", "Together these used 1.7 vCPU-hours."]}}